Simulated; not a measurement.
{"formula": "MgZr4S8", "space_group": "C2/m", "property": "plasma frequency and Fermi velocity", "method": {"name": "r²SCAN", "program": "The DFT code and BoltzTraP2 26.3.1", "known_error": "In our tests on 28 metals, its plasma frequencies missed the measured ones by 13% in the median and were mostly too high, most of all in the magnets Fe and FeSn, at 1.7 and 2.6 times the measured."}, "notes": ["BoltzTraP2 interpolated the bands from 554 irreducible k-points. The sums over the Fermi surface are at 300 K, without spin–orbit coupling. The plasma frequency is Drude's, unscreened. All electrons are taken to have one mean free path λ, which isn't calculated. Correlations that make electrons heavier are left out."], "values": {"plasma_frequency_eV": 2.96, "rms_fermi_velocity_1e5_m_per_s": 4.33, "resistivity_times_mean_free_path_1e-16_ohm_m2": 25.2, "lowest_plasma_frequency_eV": 0.77, "highest_plasma_frequency_eV": 3.66, "resistivity_times_mean_free_path_along_best_axis_1e-16_ohm_m2": 16.3, "resistivity_times_mean_free_path_along_worst_axis_1e-16_ohm_m2": 359}, "structure": {"cell": {"a": 12.571, "b": 7.282, "c": 8.795, "beta": 134.94}, "sites": [["Mg", "2a", 0, 0, 0], ["Zr", "4h", 0, 0.2568, 0.5], ["Zr", "4i", 0.265, 0, 0.5256], ["S", "4i", 0.0277, 0, 0.7319], ["S", "4i", 0.4573, 0, 0.2517], ["S", "8j", 0.2112, 0.2409, 0.2547]], "relaxed_in": "r²SCAN", "starting_structure": "a calculated one from the Alexandria database"}, "ground_state": {"method": "r²SCAN", "program": "dft", "energy_above_hull_meV_per_atom": 19, "magnetic_order": "none"}, "notes_on_the_results": {"notes": ["The plasma frequency is 3.66 eV along a, 3.51 along b and 0.77 normal to the ab plane, with a root mean square of 2.96. On their own k-mesh, these sums have 0.39 states per eV and atom at the Fermi level.", "The resistivity times λ is 16.3 × 10⁻¹⁶ Ω m² along a, 18.2 along b and 359 normal to the ab plane, with a harmonic mean of 25.2."]}, "run_times": {"this_property": ["r²SCAN single point with band energies, 5 runs (13 atoms, 180 k-points): from 10 s (bands at 78 k-points) to 26 s (bands at 554 k-points) on 16 vCPUs (AMD EPYC), summing to 88 s.", "BoltzTraP2, band interpolation and Boltzmann transport, 3 runs (13 atoms, 4 bands): from 4 s (78 irreducible k-points) to 5 s (554 irreducible k-points) on 4 vCPUs (AMD EPYC), summing to 13 s.", "Together these used 24 vCPU-minutes."]}}